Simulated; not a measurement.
{"formula": "RuSi64", "space_group": "P-43m", "property": "relaxed structure and formation energy", "method": {"name": "r²SCAN", "program": "dft", "known_error": "On alloys and other crystals with few anions or none in our tests, it missed measured formation enthalpies by 0.05 eV per atom and volumes by 1.5% on average. Its competing phases and elements may have used any of our builds. Put on one zero, their energies agreed within 0.13 meV per atom in nine of ten, but about one magnetic run in fifty ended in another state."}, "notes": ["A learned potential took the relaxation's first steps, and DFT finished it. No distortion of lower symmetry was looked for, except any that an order of spins or orbitals brings, so the crystal may be unstable against one.", "The hull is built from a list of measured and predicted phases of these elements, in the same method. Most of those were relaxed by a learned potential and then loosely by DFT, which in a few left the potential's cell as it was.", "In our tests the cohesive energies of 22 transition metals missed by 0.4 eV per atom on average, and a compound carries its elements' errors in proportion.", "A label such as Si1 counts that element's sites, in the structure's order.", "The formation energy is relative to hcp Ru and diamond Si.", "Our list of phases has no other structure of this formula, so none was compared.", "In an intermetallic compound, boride, carbide or silicide of a transition metal, the gap in r²SCAN can be too wide as well as too narrow.", "The calculation leaves out spin–orbit coupling, which is strong on Ru, and can change or remove the moments, and with them the order and any gap.", "r²SCAN can choose the wrong magnetic order, or give one to a crystal that really has none."], "caution": "Some of these results are doubtful; see the notes after them.", "structure": {"cell": {"a": 10.895}, "sites": [["Ru", "1a", 0, 0, 0], ["Si", "4e", 0.1294, 0.1294, 0.1294], ["Si", "4e", 0.2526, 0.2526, 0.2526], ["Si", "4e", 0.6249, 0.6249, 0.6249], ["Si", "4e", 0.7497, 0.7497, 0.7497], ["Si", "6f", 0.2501, 0, 0], ["Si", "6g", 0.2501, 0.5, 0.5], ["Si", "12h", 0.2496, 0.5, 0], ["Si", "12i", 0.1252, 0.1252, 0.6258], ["Si", "12i", 0.3756, 0.3756, 0.1245]], "relaxed_in": "r²SCAN", "before_relaxation": {"source": "a calculated one from the Open Quantum Materials Database", "space_group": "P-43m", "cell": {"a": 10.936}, "sites": [["Ru", "1a", 0, 0, 0], ["Si", "4e", 0.1301, 0.1301, 0.1301], ["Si", "4e", 0.2531, 0.2531, 0.2531], ["Si", "4e", 0.6248, 0.6248, 0.6248], ["Si", "4e", 0.7496, 0.7496, 0.7496], ["Si", "6f", 0.2491, 0, 0], ["Si", "6g", 0.2502, 0.5, 0.5], ["Si", "12h", 0.2493, 0.5, 0], ["Si", "12i", 0.125, 0.125, 0.6263], ["Si", "12i", 0.3757, 0.3757, 0.1244]]}}, "values": {"formation_energy_eV_per_atom": 0.024, "energy_above_hull_meV_per_atom": 50, "cohesive_energy_eV_per_atom": 4.67, "band_gap_eV": 0.38, "density_g_per_cm3": 2.44, "volume_Å3_per_atom": 19.9, "magnetic_order": "antiferromagnetic", "kind_of_order_is_decided_in_this_method": false, "net_moment_μB_per_formula_unit": 0.0, "dimensions_of_bonding": 3, "is_polar": false, "nearest_neighbours_Å": {"Si–Si": 2.32, "Ru–Si": 2.44}, "neighbours": {"Ru": "10 Si (4 at 2.44 and 6 at 2.72 Å)", "Si1 and Si5": "4 Si at 2.32 to 2.39 Å and 1 Ru at 2.44 to 2.72 Å", "Si2, Si3, Si4, Si6, Si7, Si8 and Si9": "4 Si at 2.32 to 2.36 Å [tetrahedron]"}, "lowest_mixture_of_other_formulas": [{"formula": "Si", "share_of_atoms": 0.954}, {"formula": "RuSi2", "space_group": "Cmce", "share_of_atoms": 0.046, "formation_energy_eV_per_atom": -0.566, "structure_is_from": "the Materials Project"}], "energy_above_that_mixture_meV_per_atom": 50}, "notes_on_the_results": {"notes": ["Its opposed spins lie so far apart that its lead over parallel ones probably comes from another filling of the orbitals, and not from their coupling, so the kind of order isn't decided.", "Whether the band gap is direct is left open, since the calculated cell, of 130 atoms, is nearly 64 copies of a smaller one, whose bands it folds together."]}, "run_times": {"relaxation_and_ground_state": ["The learned potential PET-MAD, first guess at the structure, which DFT may not use (65 atoms): 19 s on 4 vCPUs (AMD EPYC).", "r²SCAN single point, 12 runs: from 8 s (65 atoms, 3×3×3 k-mesh, light settings) to 60 s (130 atoms, 16 k-points, spin-polarised) on 16 vCPUs (AMD EPYC), summing to 4.6 min.", "r²SCAN relaxation, 3 runs (65 atoms): from 15 s (32 k-points, 2 steps) to 38 s (3×3×3 k-mesh, spin-polarised, 5 steps) on 16 vCPUs (AMD EPYC), summing to 72 s.", "r²SCAN single point (130 atoms, 16 k-points, spin-polarised): 5.2 min on 32 vCPUs (AMD EPYC).", "r²SCAN single point with band energies, 3 runs (130 atoms, 16 k-points, spin-polarised): from 2.6 min (bands at 12 k-points) to 7.0 min (bands at 46 k-points) on 16 vCPUs (AMD EPYC), summing to 15 min.", "Together these used 8.4 vCPU-hours."]}}